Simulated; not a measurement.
{"formula": "NiMn2O8", "space_group": "P-3", "property": "relaxed structure and formation energy", "method": {"name": "r²SCAN+U+rVV10 (U = 2.4 eV on Ni and 1.7 eV on Mn)", "program": "dft", "known_error": "On oxides and halides with a U in our tests, it missed measured formation enthalpies by 0.03 eV per atom and volumes by 2% on average. Its competing phases and elements may have used any of our builds. Put on one zero, their energies agreed within 0.13 meV per atom in nine of ten, but about one magnetic run in fifty ended in another state."}, "notes": ["The hull is built from a list of measured and predicted phases of these elements, in the same method. Most of those were relaxed by a learned potential and then loosely by DFT, which in a few left the potential's cell as it was.", "The energies of the metals with a U, and of O₂, F₂ and Cl₂, each have a shift that is fitted to measured formation enthalpies.", "A label such as O1 counts that element's sites, in the structure's order.", "The formation energy is relative to Ni's fitted energy, Mn's fitted energy and O₂'s fitted energy.", "Our list of phases has no other structure of this formula, so none was compared.", "In our tests on oxides of divalent Mn or Ni, the gap in r²SCAN with a U was mostly too narrow, by up to 1.8 eV.", "r²SCAN+U+rVV10 can choose the wrong magnetic order, or give one to a crystal that really has none."], "caution": "Some of these results are doubtful; see the notes after them.", "values": {"formation_energy_eV_per_atom": -0.877, "energy_above_hull_meV_per_atom": 381, "band_gap_eV": 1.36, "gap_is_direct": false, "least_direct_gap_eV": 1.52, "density_g_per_cm3": 3.44, "volume_Å3_per_atom": 13.01, "magnetic_order": "ferromagnetic", "kind_of_order_is_decided_in_this_method": false, "net_moment_μB_per_formula_unit": 2.0, "dimensions_of_bonding": 2, "is_polar": false, "nearest_neighbours_Å": {"Mn–O": 1.56, "Ni–O": 1.99}, "neighbours": {"Ni": "6 O at 1.99 Å [NiO₆ octahedron]", "Mn": "4 O (1 at 1.56 and 3 at 1.61 Å) [MnO₄ tetrahedron]", "O1": "1 Mn at 1.56 Å", "O2": "1 Mn at 1.61 Å and 1 Ni at 1.99 Å (Mn–O–Ni 134°)"}, "shortest_distances_of_other_pairs_Å": {"Ni–Mn": 3.32}, "lowest_mixture_of_other_formulas": [{"formula": "NiMnO3", "space_group": "R-3", "share_of_atoms": 0.455, "formation_energy_eV_per_atom": -1.657, "structure_is_from": "the Materials Project"}, {"formula": "MnO2", "space_group": "P4_2/mnm", "share_of_atoms": 0.273, "formation_energy_eV_per_atom": -1.849, "structure_is_from": "the Materials Project"}, {"formula": "O2", "share_of_atoms": 0.273}], "energy_above_that_mixture_meV_per_atom": 381}, "structure": {"cell": {"a": 4.933, "c": 6.793}, "sites": [["Ni", "1a", 0, 0, 0], ["Mn", "2d", "1/3", "2/3", 0.2518], ["O", "2d", "1/3", "2/3", 0.482], ["O", "6g", 0.0417, 0.3446, 0.1724]], "relaxed_in": "r²SCAN+U+rVV10 (U = 2.4 eV on Ni and 1.7 eV on Mn)", "before_relaxation": {"source": "a guess, made by putting other elements into another crystal's structure, and relaxing or resizing it with learned potentials", "space_group": "P-3", "cell": {"a": 5.098, "c": 6.503}, "sites": [["Ni", "1a", 0, 0, 0], ["Mn", "2d", "1/3", "2/3", 0.2551], ["O", "2d", "1/3", "2/3", 0.4973], ["O", "6g", 0.0665, 0.3417, 0.1722]]}}, "notes_on_the_results": {"notes": ["DFT reaches this structure both by itself and after a learned potential has taken the relaxation's first steps. No distortion of lower symmetry was looked for, except any that an order of spins or orbitals brings, so the crystal may be unstable against one.", "The lowest orders that were compared lie within 1 meV per magnetic atom of each other, so in this method the crystal would order only below about 10 K, if at all, unless other pairs of spins couple more strongly.", "Through its 6 O, Ni shares corners with 6 Mn. Through its 4 O, Mn shares corners with 3 Ni.", "The strongest bonds, judged by their lengths, form layers, and the shortest contact between those is O–O at 2.86 Å.", "The magnetic order is undecided, since the lowest states are too close to rank with confidence.", "The gap depends on the order: in r²SCAN+U+rVV10 and on the same k-points, another state, with opposed spins and no net moment, has a gap that is 0.10 eV wider.", "Occupations of the d shells' natural orbitals, out of 1 for each spin, with U = 1.7 eV on Mn and 2.4 eV on Ni: Ni, majority 0.99 × 3, 0.96 × 2 and minority 0.98 × 3, 0.16 × 2; Mn, majority 0.54 × 2, 0.52 × 3 and minority 0.52 × 2, 0.51, 0.48 × 2.", "The band gap is indirect, from L to a point near k = (0.33, 0.33, 0.09). Both edges of the gap belong to the majority spin. The least direct gap within one spin lies at a point near k = (0.12, 0.44, 0.05). Here k is in the reciprocal axes of the conventional cell."]}, "run_times": {"relaxation_and_ground_state": ["The learned potential PET-OMat, first guess at the structure, which DFT may not use (11 atoms): 8 s on 4 vCPUs (Intel Xeon).", "r²SCAN+U+rVV10 single point, 6 runs: from 5 s (11 atoms, 48 k-points, light settings) to 13 s (11 atoms, 81 k-points, spin-polarised) on 4 vCPUs (AMD EPYC), summing to 49 s.", "r²SCAN+U+rVV10 single point, 2 runs (22 atoms, spin-polarised, light settings): 7 s (32 k-points) and 9 s (24 k-points) on 16 vCPUs (AMD EPYC).", "r²SCAN+U+rVV10 relaxation, 9 runs: from 8 s (11 atoms, 81 k-points, spin-polarised, 2 steps) to 36 s (22 atoms, 144 k-points, spin-polarised, 5 steps) on 16 vCPUs (AMD EPYC), summing to 2.2 min.", "r²SCAN+U+rVV10 single point with band energies, 3 runs (11 atoms, 288 k-points, spin-polarised): from 7 s (bands at 15 k-points) to 18 s (bands at 89 k-points) on 16 vCPUs (AMD EPYC), summing to 37 s.", "Together these used 54 vCPU-minutes."]}}